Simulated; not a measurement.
{"formula": "Pa(SO4)3", "space_group": "P6_3/m", "property": "band gap", "method": {"name": "HSE06, without phonons or spin–orbit coupling", "program": "dft", "known_error": "In our tests HSE06 and r²SCAN disagreed on which magnets are half-metals, as on Co₂MnSi and Co₂FeSi, and we have no test of one spin's gap against measurement."}, "notes": ["HSE06 exaggerates a metal's splitting of the spins, and can make a half-metal of one that really has no such gap, or no moments.", "The calculation keeps the crystal's symmetry, so it could miss a gap that needs orbitals or charges to order, or atoms to pair.", "The remaining notes are on the crystal's structure and ground state.", "Few compounds of Pa have been made, so a missing competing phase is likelier than usual.", "Without a U, r²SCAN can turn an insulating oxide or halide with moments into a metal.", "r²SCAN can give a metal moments that are too large, or that the real one lacks, and can choose the wrong order."], "caution": "The crystal's structure or ground state is in some doubt; see the notes after the results.", "values": {"band_gap_eV": 0.0, "gap_of_one_spin_eV": 4.05, "sizes_of_the_largest_moments_within_atomic_spheres_μB": {"O": 0.12}}, "structure": {"cell": {"a": 9.498, "c": 5.497}, "sites": [["Pa", "2c", "1/3", "2/3", 0.25], ["S", "6h", 0.393, 0.095, 0.25], ["O", "6h", 0.083, 0.3935, 0.25], ["O", "6h", 0.2807, 0.1541, 0.25], ["O", "12i", 0.1548, 0.6507, 0.5331]], "relaxed_in": "r²SCAN", "starting_structure": "a calculated one from the Alexandria database"}, "ground_state": {"method": "r²SCAN", "program": "dft", "energy_above_hull_meV_per_atom": 0, "band_gap_eV": 0.0, "band_gap_with_spin_orbit_eV": 0.0, "magnetic_order": "ferromagnetic", "kind_of_order_is_decided_in_this_method": false}, "notes_on_the_results": {"notes": ["It is a half-metal in HSE06: the majority spin has a gap of 4.05 eV, with the Fermi level about 0.8 eV above the gap's lower edge.", "In r²SCAN it is a half-metal too.", "The remaining notes are on the crystal's structure and ground state.", "The magnetic order is undecided, since the lowest states are too close to rank with confidence.", "The ground state's Fermi level lies about 0.1 eV below a gap of about 2.2 eV, with 2 holes between them for every 32 atoms."]}, "run_times": {"this_property": ["HSE06 single point with band energies (32 atoms, 45 k-points, bands at 7 k-points, spin-polarised): 17 min on 16 vCPUs (Intel Xeon).", "PBEsol+U single point, 2 runs (32 atoms, 12 k-points, spin-polarised): 12 to 22 s each on 4 vCPUs (AMD EPYC).", "HSE06 single point (32 atoms, 45 k-points, spin-polarised): 5.9 min on 16 vCPUs (Intel Xeon).", "Together these used 6.1 vCPU-hours."]}}